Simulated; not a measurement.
{"formula": "Ca2Zn5Sn", "space_group": "Cmcm", "property": "orbital make-up of the electronic states", "method": {"name": "r²SCAN, with Löwdin's projections of the states", "program": "our DFT code", "known_error": "In our tests on 61 crystals, our DFT code and VASP agreed within 0.05 eV on a centre and 1 point on a share nine times in ten, but another choice of orbitals often changes a share by 10 to 60% of itself, and typically moves a centre by 0.1 eV, or by 0.3 for an early metal's d and 0.7 for a metal's p."}, "notes": ["Our DFT code projects the states on free atoms' orbitals, made orthogonal by Löwdin's method, and our own script averages over energy, so counts and shares are approximate.", "A shell's centre is the mean energy of the middle 80% of its filled states, over all its element's atoms, and its marks are the means around their 10% and 90% points. Its count includes its share of the bonds, so a formally empty shell has one too.", "In our tests against measurement (in arXiv:1505.05245 and arXiv:2007.11150), r²SCAN put the d states of Zn and Cd 1.6 to 3.2 eV too high.", "Energies are from the Fermi level, and states are counted down to −17 eV. A shell may have gaps between its marks, so its centre is a mean and needn't be a level. Weight in a distant band can pull a mark far out, and the centre too.", "Densities of states are of both spins, and are converged to about 5%, except beside narrow peaks and in dips. Those at the Fermi level are averaged over about 0.1 eV, so beside a steep edge they take in its tail.", "The empty d shell of Ca is projected on for the shares, and not for the counts.", "The d shell of Ca is wide enough to take in part of the neighbours' states, so its weight at the Fermi level can be too high.", "These states are calculated without spin–orbit coupling, which would split Sn 5p."], "caution": "Some of these results are doubtful; see the notes after them.", "structure": {"cell": {"a": 4.428, "b": 16.179, "c": 9.122}, "sites": [["Ca", "4a", 0, 0, 0], ["Ca", "4c", 0, 0.2011, 0.25], ["Zn", "4c", 0, 0.3916, 0.25], ["Zn", "8f", 0, 0.1858, 0.6116], ["Zn", "8f", 0, 0.3429, 0.5133], ["Sn", "4c", 0, 0.5567, 0.25]], "relaxed_in": "r²SCAN", "starting_structure": "a calculated one, made by putting other elements into a structure from the Materials Project or the Crystallography Open Database and relaxing it with the learned potential PET-OMat"}, "values": {"filled_shells": {"Zn 3d": {"electrons_per_atom": 10.0, "centre_eV": -7.4, "lower_mark_eV": -7.9, "upper_mark_eV": -6.9}, "Sn 5s": {"electrons_per_atom": 1.7, "centre_eV": -7.32, "lower_mark_eV": -8.7, "upper_mark_eV": -3.3}, "Sn 5p": {"electrons_per_atom": 4.1, "centre_eV": -2.02, "lower_mark_eV": -4.8, "upper_mark_eV": -0.4}}, "states_at_the_fermi_level_per_eV_per_atom": 0.49, "mean_states_per_eV_per_atom_in_ranges_from_the_fermi_level": {"−1.5 to 0 eV": 0.44, "−0.3 to 0 eV": 0.56, "0 to 0.3 eV": 0.43, "0 to 1.5 eV": 0.29}, "shares_at_the_fermi_level_percent": {"Ca 3d": 31, "Sn 5p": 18, "Zn 3d": 1, "Sn 5s": 1, "the rest": 50}, "states_at_the_fermi_level_per_eV_per_atom_of_its_element": {"Ca 3d": 0.61, "Zn 3d": 0.008, "Sn 5s": 0.02, "Sn 5p": 0.68}}, "ground_state": {"method": "r²SCAN", "program": "our DFT code", "energy_above_hull_meV_per_atom": 41, "magnetic_order": "none"}, "notes_on_the_results": {"notes": ["Within 1.5 eV of the Fermi level the density of states, per eV and atom and averaged over about 0.1 eV, is highest (0.58) at −0.20 eV. Within 1.5 eV of the Fermi level it is lowest (0.23) at the upper end of that range.", "The rest of the states lies in shells that aren't named, such as most elements' outer s, or in no orbital, as between the atoms. At the Fermi level it is so large that the named shells are a poor description. Most metals' empty p shells aren't projected on, so their neighbours' counts and shares take in part of that weight."]}, "run_times": {"this_property": ["Our DFT code, r²SCAN single point with density of states, 2 runs (16 atoms, 256 k-points, 1,800-point k-mesh for the density of states): 57 to 80 s each on 16 vCPUs (AMD EPYC).", "Of these, the runs added for the analysis of the shells (methods run: r²SCAN) used 15 vCPU-minutes.", "Of these, the runs added for the analysis of the Fermi level (methods run: r²SCAN) used 21 vCPU-minutes.", "A calculation may also rest on runs that weren't added for it."]}}